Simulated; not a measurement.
{"property": "adsorption energy", "adsorbate": "AlMe2F", "adsorbate_name": "fluorodimethylaluminium", "adsorbate_formula": "C2H6AlF", "surface": "α-cristobalite SiO₂(101) with 4.9 single silanols per nm²", "series": ["Adsorption of compounds of Al on α-cristobalite SiO₂(101) with 4.9 single silanols per nm², changing the ligands", "Adsorption of AlMe2F on the metals, nitrides and oxides that meet in selective deposition, changing the surface"], "definition": "The energy of the slab with one adsorbate, less those of the relaxed clean slab and the free adsorbate, so that a negative one means binding. It has no zero-point, thermal or spin–orbit term.", "method": "Plane-wave PAW DFT, with a dipole correction and Gaussian smearing of 0.01 eV, extrapolated to none. r²SCAN+rVV10 relaxed the slabs at a cutoff of 570 eV with the Γ point. rev-vdW-DF2, RPBE-D3, HSE06-D3 and ωB97M-V are self-consistent single points on those structures, at 510 eV (570 for ωB97M-V). D3 is the dftd3 library's, with zero damping for RPBE and Becke–Johnson damping for HSE06. The free adsorbate is in a box, at Γ, relaxed from a conformer that the learned potential OrbMol chose. The DFT code's cutoffs are the middle of a smooth edge, and its single points have its search for lower electronic states. The slab's runs have no spin, and that with the adsorbate was tested for a magnetic state.", "slab": "The slab was cut from the bulk crystal, with two sheets of tetrahedra. Its lowest layers are held at the bulk's places, and their cut bonds are capped with H. Its top was annealed with the learned potential PET-MAD-S 1.6, and r²SCAN+rVV10 then chose among several forms. Its cell has 64 O, 32 Si and 16 H, and one adsorbate on one side, which is 0.61 per nm².", "search": "The learned potential PET-MAD with D3 and another learned potential proposed poses from 240 starts and 48 further moves. DFT took a few steps in 10 trials, and went on to relax 4. The search was for the whole molecule, and didn't look for its reactions, whose products may lie much lower. Starts were put in contact, so a barrier may lie between the gas and a structure here.", "known_errors": "Against 14 measured energies of small molecules on hydroxylated silica, r²SCAN+rVV10 failed our check. It missed them by 0.51 eV on average (95% of their mean), mostly binding too strongly, and changes between like cases by 0.30 eV (326%). The other methods' errors in the energies were 83% in rev-vdW-DF2, 78% in RPBE-D3, 101% in HSE06-D3 and 93% in ωB97M-V. All but one of those cases set a powder against the best site of a small patch of glass, which has deep hollows and strained Si. They leave out additions across a Si–O bond, by a rule made after the first results. On quartz, the one crystal, r²SCAN+rVV10's error was 5%. None of those adsorbates had Al or F. In 76 adsorptions of molecules on silicon and, less often, its oxide and nitride, mostly weak ones, the mean differences from our values corrected to CCSD(T) were 8% (0.05 eV) for r²SCAN+rVV10, 10% for rev-vdW-DF2, 12% for ωB97M-V, 15% for RPBE-D3 and 17% for HSE06-D3. In 70 random cases, two searches that were at least as thorough as this one differed by over 0.05 eV in five (by up to 1.2 eV, or about 50%), and in a sixth only one of them found a minimum with the molecule whole. So a lower structure is missed in a few per cent or more. In 25 cases, 1.3 to 2 times the area moved the energy by 0.02 eV on average (1%), and 0.19 at most. In 27 cases on nine crystalline faces, a slab half as thick again moved it by 0.01 eV on average (1%) and 0.08 at most, but on rutile TiO₂(110) the thickness moved it by up to 0.3 eV (12%).", "notes": ["The energies count from a single molecule, but its vapour can be largely dimers or larger clusters, from which it would bind less strongly."], "adsorption_energy_eV": {"r²SCAN+rVV10": -1.6, "rev-vdW-DF2": -1.4, "RPBE-D3": -1.22, "HSE06-D3": -1.59, "ωB97M-V": -1.53}, "agreement": "The 5 functionals agree on the sign. They span 0.38 eV, or 24% of r²SCAN+rVV10's value.", "log10_of_the_desorption_rate_per_s": {"about": "Only an estimate, which takes the binding energy for the barrier. Its prefactor of 1e16 per second is assumed, and could be off by two or three powers of ten. Each 0.1 eV of error in the energy is about another, and r²SCAN+rVV10 mostly binds too strongly, so the true rate is probably higher, and may lie outside the range. A reaction may come first.", "150 °C": {"r²SCAN+rVV10": -3, "range_over_the_functionals": [-3, 1]}, "300 °C": {"r²SCAN+rVV10": 2, "range_over_the_functionals": [2, 5]}}, "in_r²SCAN+rVV10": {"geometry": {"about": "A bond here is a distance within 0.4 Å of the sum of two covalent radii, or 0.3 Å with H.", "binding": "Its Al is bonded to 1 O of the surface. It accepts 2 hydrogen bonds.", "bonds_to_the_surface": {"adsorbate Al (which had bonds to 2 C and 1 F) to surface O (which had bonds to 1 H and 1 Si)": {"ang": [1.95], "bond_index_ICOBI": [0.37]}}, "hydrogen_bonds_ang": [{"surface O–H···F": 1.68}, {"surface O–H···F": 1.76}], "height_of_its_lowest_F_over_the_outermost_O_ang": 0.99, "its_most_changed_bonds_free_and_adsorbed_ang": {"Al–F": [[1.656, 1.735]], "Al–C": [[1.938, 1.948], [1.937, 1.943]]}, "angles_free_and_adsorbed_deg": {"at its bonded Al": [[116.2, 117.1, 126.7], [108.3, 111.9, 128.3]]}, "largest_move_in_the_slab_but_for_H_ang": {"O": 0.53}, "shortest_distance_to_its_periodic_images_ang": 8.66}, "parts_of_the_energy_eV": {"straining_the_slab": 0.4, "straining_the_adsorbate": 0.34, "joining_the_two_in_those_shapes": -2.34}, "rVV10's_term_within_the_whole_eV": -0.22, "bader_charges_e": {"net_on_the_adsorbate's_atoms": 0.03, "at_its_closest_bonds_before_and_after": {"adsorbate Al (which had bonds to 2 C and 1 F)": [2.41, 2.46], "surface O (which had bonds to 1 H and 1 Si)": [-1.45, -1.52]}}, "dipole_of_the_free_adsorbate_debye": 1.9, "shift_of_the_vacuum_level_on_adsorption_eV": 0.12, "structure": {"about": "In Å, from the slab's nearest atom, with z along the outward normal.", "cell_ang": [[12.857, 0.0, 0.0], [-2.052, 12.692, 0.0], [0.0, 0.0, 29.0]], "adsorbate": ["Al 2.57 0.89 1.36", "C 2.67 -0.45 2.77", "H 2.15 -1.37 2.49", "H 2.22 -0.11 3.70", "H 3.71 -0.72 3.01", "C 3.51 2.59 1.25", "H 4.60 2.49 1.30", "H 3.22 3.25 2.08", "H 3.28 3.14 0.33", "F 0.95 1.13 0.81"], "nearest_atoms_of_the_slab": ["H 0.00 0.00 0.00", "H -0.03 2.49 0.28", "O 3.24 -0.10 -0.18", "H 3.26 -1.07 -0.14", "O -0.60 -0.61 -0.46", "O -0.63 3.14 -0.13", "O 4.81 1.51 -1.57", "O 2.21 1.47 -2.01", "O 3.52 4.92 -2.27", "Si 3.51 0.59 -1.69", "O 1.02 4.76 -1.52", "O 5.29 5.99 -0.55", "Si 5.07 5.29 -2.01", "O 5.90 3.90 -2.10", "Si -0.27 3.78 -1.57", "Si -0.45 -1.12 -1.96", "Si 0.96 1.41 -3.06", "Si 2.05 5.54 -2.48"]}}, "orbital_levels_from_the_vacuum_eV": {"about": "A thin slab's edges differ from a thick crystal's, and may be those of either face. An empty level within 1.2 eV of the vacuum is left out.", "r²SCAN+rVV10": {"clean_slab_over_the_whole_zone": {"highest_filled": -8.31, "lowest_empty": -1.59}, "free_adsorbate": {"highest_filled": -6.87}, "with_the_adsorbate_on_the_mesh": {"highest_filled": -6.71, "lowest_empty": -1.67, "shares_of_those_on_the_adsorbate": [0.98, 0.06]}}, "HSE06": {"clean_slab_over_the_whole_zone": {"highest_filled": -9.17, "lowest_empty": -1.4}, "free_adsorbate": {"highest_filled": -7.53}, "with_the_adsorbate_on_the_mesh": {"highest_filled": -7.35, "lowest_empty": -1.47, "shares_of_those_on_the_adsorbate": [0.98, 0.1]}}}, "runs_below": "They are those on the slab with its adsorbate, and any that ran out of memory. The references' had like inputs, and are left out with their warnings. The first steps were stopped after six on purpose, which the DFT code can call a failure.", "run_times": ["relaxations with a learned potential, and not DFT (122 atoms): 35 s on one shared H100.", "search for poses with the learned potential PET-MAD-S 1.6.0 and D3 (122 atoms): 1,519 s on 16 vCPUs (AMD EPYC).", "r²SCAN+rVV10 first steps from several poses in the DFT code, 3 runs (122 atoms): 262 to 447 s each on 8 vCPUs (AMD EPYC, Intel Xeon).", "r²SCAN+rVV10 relaxation, 4 runs (122 atoms): 188 to 285 s each on 8 vCPUs (AMD EPYC).", "run in the DFT code that needed more memory, 2 runs: 61 to 66 s each on 8 vCPUs (AMD EPYC).", "r²SCAN+rVV10 single point, 2 runs (122 atoms): 49 to 139 s each on 16 vCPUs (AMD EPYC).", "rev-vdW-DF2 and RPBE single points (122 atoms): 65 s on 8 vCPUs (Intel Xeon).", "HSE06 single point (122 atoms): 14 s on one H200.", "ωB97M-V single point (122 atoms): 20 s on one H200."]}